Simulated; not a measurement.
{"material": "amorphous Hf₀.₈Ti₀.₂O₁.₂₂N₀.₅₂ on 4H-SiC", "family": "amorphous insulators on GaN and silicon carbide", "design": {"channel": "4H-SiC", "host": "Hf", "guest": "Ti", "share": 0.2, "nitrogen": 0.3}, "what": "one periodic stack of amorphous Hf₀.₈Ti₀.₂O₁.₂₂N₀.₅₂ and 4H-SiC(0001), with two interfaces", "formula": "Hf29Ti7C120H24N22O51Si120", "method": "Quenched from the melt with the learned potential PET-MAD, and partly relaxed in r²SCAN with the channel's inner planes held. The barriers use this stack's line-up, HSE06 edges for the channel, and dielectric-dependent PBE0 edges for the vibrating glass. The channel is two mirrored halves, whose backs are capped with hydrogen and face each other across a gap.", "check_against_measurements": {"summary": "Barriers for holes were compared with 18 photoemission values from three groups, mostly of simple oxides on GaN. A change of insulator within one group's values was 0.63 eV off, against 1.03 eV for predicting no change, but among the metal oxides alone it was hardly better than predicting no change. Barriers for electrons failed the same check (1.6 eV off, no better than no change), and oxynitrides, the interface's own dipole and the other properties are unchecked.", "properties": {"barrier for holes": {"bar": "missed, with an error in a change of 0.63 eV, where 0.5 was allowed and predicting no change gives 1.03", "least_change_taken_as_resolved": "0.65 eV"}}, "failed": {"barrier for electrons": "an error in a change of 1.63 eV, against a bar of 0.50 and 1.60 for predicting no change"}}, "known_limit": "Against 12 measured cases on GaN and SiC, ten of this method's conduction edges were within about 0.8 eV, as often high as low. MgO's was about 3 eV too low, and that of an oxide of Al and Ti 1.5 eV too high. So a change in the barrier for electrons between insulators was no better than predicting none.", "caveats": ["By our own rule, a cell is partly crystallised if its cations' strongest Bragg peak is over half a perfect crystal's. Glassy ones have 0.15 to 0.4 of it, and some lie between.", "The hybrid's gaps of these glasses can miss those of real films by about 2 eV either way. Silica's is 9.9 eV against a measured 8.9 (Afanas'ev and Stesmans, 2000), and MgO's barriers on GaN are 2.3 eV for holes and 0.1 for electrons, against a measured 1.2 and 2.8 (Supardan and colleagues, 2019)."], "against_photoemission": "This very pair wasn't compared. In the check's HfO₂ on 4H-SiC, the insulator's conduction edge over the channel's valence edge is 0.23 eV above one group's measured value, and the barrier for holes is 0.57 eV above one group's measured value. Nitrogen moves the valence edge, and this design may miss by another amount.", "quench_ps": 13.8, "partly_crystallised": false, "strongest_bragg_peak_of_the_cations": 0.313, "barriers_ev": {"electrons": 0.012, "holes": 0.848}, "r2scan_gap_at_one_k_point_ev": 2.002, "largest_force_left_ev_angstrom": 0.063, "structure_from_learned_potential": {"lattice_angstrom": [[9.228, 5.328, 0.0], [-9.228, 5.328, 0.0], [0.0, 0.0, 43.604]], "sites_fractional": [["Si", 0.0031, 0.503, 0.6289], ["Si", 0.1692, 0.8348, 0.6287], ["Si", 0.0037, 0.9992, 0.6303], ["Si", 0.168, 0.3347, 0.6293], ["Si", 0.334, 0.6689, 0.6267], ["Si", 0.333, 0.1663, 0.6285], ["Si", 0.5028, 0.5074, 0.6276], ["Si", 0.6706, 0.8382, 0.6262], ["Si", 0.5021, 0.002, 0.6277], ["Si", 0.667, 0.3315, 0.6274], ["Si", 0.8321, 0.6621, 0.6307], ["Si", 0.8346, 0.1644, 0.6293], ["C", 0.1674, 0.6685, 0.6139], ["C", 0.334, 0.0013, 0.6141], ["C", 0.1675, 0.1676, 0.6147], ["C", 0.3336, 0.5012, 0.6137], ["C", 0.5012, 0.8349, 0.6133], ["C", 0.5, 0.3359, 0.6148], ["C", 0.6704, 0.6693, 0.6141], ["C", 0.8386, 0.0015, 0.6137], ["C", 0.6689, 0.1667, 0.6135], ["C", 0.8348, 0.4993, 0.6146], ["C", 0.9997, 0.8305, 0.6155], ["C", 0.0016, 0.3351, 0.6151], ["Si", 0.1663, 0.6669, 0.5705], ["Si", 0.3331, 0.0003, 0.5707], ["Si", 0.1664, 0.1666, 0.5711], ["Si", 0.333, 0.4998, 0.5705], ["Si", 0.5002, 0.8338, 0.5702], ["Si", 0.4996, 0.3336, 0.5709], ["Si", 0.6679, 0.6671, 0.5707], ["Si", 0.8348, 0.0006, 0.5707], ["Si", 0.6674, 0.1667, 0.5706], ["Si", 0.8339, 0.5001, 0.571], ["Si", 0.9995, 0.8326, 0.5715], ["Si", 0.0001, 0.3335, 0.5713], ["C", 0.1667, 0.5, 0.5564], ["C", 0.3333, 0.8333, 0.5564], ["C", 0.1667, 1.0, 0.5564], ["C", 0.3333, 0.3333, 0.5564], ["C", 0.5, 0.6667, 0.5564], ["C", 0.5, 0.1667, 0.5564], ["C", 0.6667, 0.5, 0.5564], ["C", 0.8333, 0.8333, 0.5564], ["C", 0.6667, 1.0, 0.5564], ["C", 0.8333, 0.3333, 0.5564], ["C", 0.0, 0.6667, 0.5564], ["C", 0.0, 0.1667, 0.5564], ["Si", 0.1667, 0.5, 0.513], ["Si", 0.3333, 0.8333, 0.513], ["Si", 0.1667, 1.0, 0.513], ["Si", 0.3333, 0.3333, 0.513], ["Si", 0.5, 0.6667, 0.513], ["Si", 0.5, 0.1667, 0.513], ["Si", 0.6667, 0.5, 0.513], ["Si", 0.8333, 0.8333, 0.513], ["Si", 0.6667, 1.0, 0.513], ["Si", 0.8333, 0.3333, 0.513], ["Si", 0.0, 0.6667, 0.513], ["Si", 0.0, 0.1667, 0.513], ["C", 0.1667, 0.6667, 0.4985], ["C", 0.3333, 0.0, 0.4985], ["C", 0.1667, 0.1667, 0.4985], ["C", 0.3333, 0.5, 0.4985], ["C", 0.5, 0.8333, 0.4985], ["C", 0.5, 0.3333, 0.4985], ["C", 0.6667, 0.6667, 0.4985], ["C", 0.8333, 0.0, 0.4985], ["C", 0.6667, 0.1667, 0.4985], ["C", 0.8333, 0.5, 0.4985], ["C", 0.0, 0.8333, 0.4985], ["C", 0.0, 0.3333, 0.4985], ["Si", 0.1667, 0.6667, 0.4552], ["Si", 0.3333, 0.0, 0.4552], ["Si", 0.1667, 0.1667, 0.4552], ["Si", 0.3333, 0.5, 0.4552], ["Si", 0.5, 0.8333, 0.4552], ["Si", 0.5, 0.3333, 0.4552], ["Si", 0.6667, 0.6667, 0.4552], ["Si", 0.8333, 0.0, 0.4552], ["Si", 0.6667, 0.1667, 0.4552], ["Si", 0.8333, 0.5, 0.4552], ["Si", 0.0, 0.8333, 0.4552], ["Si", 0.0, 0.3333, 0.4552], ["C", 1.0, 0.5, 0.4409], ["C", 0.1667, 0.8333, 0.4409], ["C", 0.0, 0.0, 0.4409], ["C", 0.1667, 0.3333, 0.4409], ["C", 0.3333, 0.6667, 0.4409], ["C", 0.3333, 0.1667, 0.4409], ["C", 0.5, 0.5, 0.4409], ["C", 0.6667, 0.8333, 0.4409], ["C", 0.5, 1.0, 0.4409], ["C", 0.6667, 0.3333, 0.4409], ["C", 0.8333, 0.6667, 0.4409], ["C", 0.8333, 0.1667, 0.4409], ["Si", 1.0, 0.5, 0.3975], ["Si", 0.1667, 0.8333, 0.3975], ["Si", 0.0, 0.0, 0.3975], ["Si", 0.1667, 0.3333, 0.3975], ["Si", 0.3333, 0.6667, 0.3975], ["Si", 0.3333, 0.1667, 0.3975], ["Si", 0.5, 0.5, 0.3975], ["Si", 0.6667, 0.8333, 0.3975], ["Si", 0.5, 1.0, 0.3975], ["Si", 0.6667, 0.3333, 0.3975], ["Si", 0.8333, 0.6667, 0.3975], ["Si", 0.8333, 0.1667, 0.3975], ["C", 0.1667, 0.6667, 0.383], ["C", 0.3333, 0.0, 0.383], ["C", 0.1667, 0.1667, 0.383], ["C", 0.3333, 0.5, 0.383], ["C", 0.5, 0.8333, 0.383], ["C", 0.5, 0.3333, 0.383], ["C", 0.6667, 0.6667, 0.383], ["C", 0.8333, 0.0, 0.383], ["C", 0.6667, 0.1667, 0.383], ["C", 0.8333, 0.5, 0.383], ["C", 0.0, 0.8333, 0.383], ["C", 0.0, 0.3333, 0.383], ["H", 0.1667, 0.6667, 0.3585], ["H", 0.3333, 0.0, 0.3585], ["H", 0.1667, 0.1667, 0.3585], ["H", 0.3333, 0.5, 0.3585], ["H", 0.5, 0.8333, 0.3585], ["H", 0.5, 0.3333, 0.3585], ["H", 0.6667, 0.6667, 0.3585], ["H", 0.8333, 0.0, 0.3585], ["H", 0.6667, 0.1667, 0.3585], ["H", 0.8333, 0.5, 0.3585], ["H", 0.0, 0.8333, 0.3585], ["H", 0.0, 0.3333, 0.3585], ["Si", 0.9983, 0.5074, 0.9999], ["Si", 0.1617, 0.8392, 0.9989], ["Si", 0.9988, 0.0068, 0.0002], ["Si", 0.1664, 0.34, 0.0005], ["Si", 0.3358, 0.6728, 0.0005], ["Si", 0.3341, 0.1713, 0.0006], ["Si", 0.4984, 0.5055, 0.9984], ["Si", 0.6652, 0.8378, 0.9992], ["Si", 0.4987, 0.0022, 0.0012], ["Si", 0.6632, 0.3372, 0.9997], ["Si", 0.828, 0.6685, 0.9996], ["Si", 0.8328, 0.1717, 0.0008], ["C", 0.1668, 0.6732, 0.0134], ["C", 0.3302, 0.0021, 0.0142], ["C", 0.1673, 0.1722, 0.0143], ["C", 0.3336, 0.5052, 0.0145], ["C", 0.5, 0.837, 0.0149], ["C", 0.4987, 0.3383, 0.0141], ["C", 0.6649, 0.6706, 0.0139], ["C", 0.8317, 0.004, 0.0141], ["C", 0.6655, 0.1713, 0.0144], ["C", 0.8308, 0.503, 0.0138], ["C", 0.9954, 0.836, 0.0138], ["C", 0.999, 0.3397, 0.0143], ["Si", 0.1669, 0.668, 0.0574], ["Si", 0.3323, 0.9999, 0.0577], ["Si", 0.1671, 0.1678, 0.0577], ["Si", 0.3338, 0.5009, 0.0577], ["Si", 0.5, 0.8336, 0.058], ["Si", 0.4997, 0.3344, 0.0576], ["Si", 0.6664, 0.6673, 0.0574], ["Si", 0.8329, 0.0003, 0.0576], ["Si", 0.6666, 0.1677, 0.0578], ["Si", 0.8327, 0.5003, 0.0576], ["Si", 0.999, 0.8335, 0.0575], ["Si", 0.9999, 0.3347, 0.0578], ["C", 0.1667, 0.5, 0.0721], ["C", 0.3333, 0.8333, 0.0721], ["C", 0.1667, 1.0, 0.0721], ["C", 0.3333, 0.3333, 0.0721], ["C", 0.5, 0.6667, 0.0721], ["C", 0.5, 0.1667, 0.0721], ["C", 0.6667, 0.5, 0.0721], ["C", 0.8333, 0.8333, 0.0721], ["C", 0.6667, 1.0, 0.0721], ["C", 0.8333, 0.3333, 0.0721], ["C", 0.0, 0.6667, 0.0721], ["C", 0.0, 0.1667, 0.0721], ["Si", 0.1667, 0.5, 0.1155], ["Si", 0.3333, 0.8333, 0.1155], ["Si", 0.1667, 1.0, 0.1155], ["Si", 0.3333, 0.3333, 0.1155], ["Si", 0.5, 0.6667, 0.1155], ["Si", 0.5, 0.1667, 0.1155], ["Si", 0.6667, 0.5, 0.1155], ["Si", 0.8333, 0.8333, 0.1155], ["Si", 0.6667, 1.0, 0.1155], ["Si", 0.8333, 0.3333, 0.1155], ["Si", 0.0, 0.6667, 0.1155], ["Si", 0.0, 0.1667, 0.1155], ["C", 0.1667, 0.6667, 0.13], ["C", 0.3333, 0.0, 0.13], ["C", 0.1667, 0.1667, 0.13], ["C", 0.3333, 0.5, 0.13], ["C", 0.5, 0.8333, 0.13], ["C", 0.5, 0.3333, 0.13], ["C", 0.6667, 0.6667, 0.13], ["C", 0.8333, 0.0, 0.13], ["C", 0.6667, 0.1667, 0.13], ["C", 0.8333, 0.5, 0.13], ["C", 0.0, 0.8333, 0.13], ["C", 0.0, 0.3333, 0.13], ["Si", 0.1667, 0.6667, 0.1732], ["Si", 0.3333, 0.0, 0.1732], ["Si", 0.1667, 0.1667, 0.1732], ["Si", 0.3333, 0.5, 0.1732], ["Si", 0.5, 0.8333, 0.1732], ["Si", 0.5, 0.3333, 0.1732], ["Si", 0.6667, 0.6667, 0.1732], ["Si", 0.8333, 0.0, 0.1732], ["Si", 0.6667, 0.1667, 0.1732], ["Si", 0.8333, 0.5, 0.1732], ["Si", 0.0, 0.8333, 0.1732], ["Si", 0.0, 0.3333, 0.1732], ["C", 1.0, 0.5, 0.1875], ["C", 0.1667, 0.8333, 0.1875], ["C", 0.0, 0.0, 0.1875], ["C", 0.1667, 0.3333, 0.1875], ["C", 0.3333, 0.6667, 0.1875], ["C", 0.3333, 0.1667, 0.1875], ["C", 0.5, 0.5, 0.1875], ["C", 0.6667, 0.8333, 0.1875], ["C", 0.5, 1.0, 0.1875], ["C", 0.6667, 0.3333, 0.1875], ["C", 0.8333, 0.6667, 0.1875], ["C", 0.8333, 0.1667, 0.1875], ["Si", 1.0, 0.5, 0.231], ["Si", 0.1667, 0.8333, 0.231], ["Si", 0.0, 0.0, 0.231], ["Si", 0.1667, 0.3333, 0.231], ["Si", 0.3333, 0.6667, 0.231], ["Si", 0.3333, 0.1667, 0.231], ["Si", 0.5, 0.5, 0.231], ["Si", 0.6667, 0.8333, 0.231], ["Si", 0.5, 1.0, 0.231], ["Si", 0.6667, 0.3333, 0.231], ["Si", 0.8333, 0.6667, 0.231], ["Si", 0.8333, 0.1667, 0.231], ["C", 0.1667, 0.6667, 0.2454], ["C", 0.3333, 0.0, 0.2454], ["C", 0.1667, 0.1667, 0.2454], ["C", 0.3333, 0.5, 0.2454], ["C", 0.5, 0.8333, 0.2454], ["C", 0.5, 0.3333, 0.2454], ["C", 0.6667, 0.6667, 0.2454], ["C", 0.8333, 0.0, 0.2454], ["C", 0.6667, 0.1667, 0.2454], ["C", 0.8333, 0.5, 0.2454], ["C", 0.0, 0.8333, 0.2454], ["C", 0.0, 0.3333, 0.2454], ["H", 0.1667, 0.6667, 0.27], ["H", 0.3333, 0.0, 0.27], ["H", 0.1667, 0.1667, 0.27], ["H", 0.3333, 0.5, 0.27], ["H", 0.5, 0.8333, 0.27], ["H", 0.5, 0.3333, 0.27], ["H", 0.6667, 0.6667, 0.27], ["H", 0.8333, 0.0, 0.27], ["H", 0.6667, 0.1667, 0.27], ["H", 0.8333, 0.5, 0.27], ["H", 0.0, 0.8333, 0.27], ["H", 0.0, 0.3333, 0.27], ["N", 0.6824, 0.4605, 0.8472], ["O", 0.5382, 0.3277, 0.9045], ["Hf", 0.1552, 0.9764, 0.702], ["O", 0.0075, 0.8696, 0.907], ["Ti", 0.9723, 0.6026, 0.7668], ["O", 0.6856, 0.6657, 0.7953], ["O", 0.6489, 0.3361, 0.9616], ["O", 0.4004, 0.5218, 0.7192], ["N", 0.7695, 0.9419, 0.7747], ["N", 0.4838, 0.1507, 0.8443], ["O", 0.8398, 0.0409, 0.9003], ["Hf", 0.8178, 0.791, 0.7552], ["O", 0.239, 0.8245, 0.8438], ["N", 0.3322, 0.0309, 0.9068], ["Hf", 0.1678, 0.5102, 0.9373], ["Ti", 0.6386, 0.51, 0.9336], ["O", 0.8145, 0.6325, 0.6679], ["Ti", 0.4528, 0.0065, 0.8171], ["O", 0.5009, 0.5264, 0.6658], ["Hf", 0.4347, 0.9219, 0.751], ["O", 0.8203, 0.6007, 0.7393], ["N", 0.9548, 0.2494, 0.7861], ["Hf", 0.378, 0.2012, 0.7559], ["N", 0.9406, 0.1644, 0.7264], ["O", 0.9817, 0.932, 0.729], ["O", 0.3295, 0.1651, 0.6669], ["Hf", 0.3424, 0.3383, 0.6925], ["O", 0.4388, 0.7464, 0.7757], ["N", 0.2278, 0.1985, 0.7254], ["Hf", 0.5193, 0.7109, 0.9292], ["O", 0.1793, 0.3419, 0.6673], ["Hf", 0.9643, 0.3333, 0.827], ["Hf", 0.1602, 0.0396, 0.9334], ["Hf", 0.6337, 0.8216, 0.8095], ["O", 0.0235, 0.3525, 0.9079], ["O", 0.9454, 0.8203, 0.8427], ["O", 0.1406, 0.8453, 0.9609], ["Hf", 0.0928, 0.1911, 0.7637], ["O", 0.3213, 0.5364, 0.9068], ["Hf", 0.3568, 0.1946, 0.8715], ["O", 0.5034, 0.0091, 0.6648], ["Hf", 0.9815, 0.6882, 0.9295], ["O", 0.0191, 0.2033, 0.8524], ["N", 0.506, 0.8649, 0.8997], ["Hf", 0.6647, 0.016, 0.8702], ["O", 0.3407, 0.6714, 0.9621], ["O", 0.7692, 0.9245, 0.8471], ["O", 0.8374, 0.1776, 0.9632], ["Hf", 0.7378, 0.4797, 0.702], ["O", 0.0072, 0.5287, 0.9616], ["O", 0.3397, 0.1622, 0.9621], ["O", 0.1678, 0.1765, 0.9004], ["Ti", 0.7133, 0.366, 0.8784], ["Hf", 0.288, 0.6823, 0.8188], ["Hf", 0.8221, 0.6358, 0.821], ["O", 0.0123, 0.0226, 0.9631], ["O", 0.513, 0.3535, 0.7892], ["Hf", 0.5112, 0.152, 0.9352], ["N", 0.3415, 0.3534, 0.8483], ["N", 0.7809, 0.3207, 0.7184], ["O", 0.5283, 0.3414, 0.7148], ["Ti", 0.8619, 0.1932, 0.9227], ["O", 0.1207, 0.5092, 0.7206], ["O", 0.6929, 0.7813, 0.7183], ["Hf", 0.5069, 0.7018, 0.6933], ["N", 0.0121, 0.9922, 0.6695], ["Ti", 0.4093, 0.4372, 0.8104], ["O", 0.3661, 0.7513, 0.7187], ["Hf", 0.1388, 0.9218, 0.8123], ["O", 0.0177, 0.5164, 0.6675], ["N", 0.9777, 0.7607, 0.7847], ["N", 0.8595, 0.4756, 0.7984], ["Ti", 0.1777, 0.6805, 0.6949], ["Hf", 0.9741, 0.9973, 0.8694], ["O", 0.69, 0.1814, 0.9083], ["O", 0.1151, 0.7634, 0.7212], ["O", 0.6474, 0.65, 0.9088], ["Hf", 0.6558, 0.3076, 0.8126], ["O", 0.6535, 0.8356, 0.9621], ["Hf", 0.7808, 0.1339, 0.7593], ["O", 0.448, 0.622, 0.8234], ["O", 0.6686, 0.8442, 0.6641], ["O", 0.4996, 0.0069, 0.964], ["N", 0.5781, 0.1112, 0.7826], ["O", 0.658, 0.3231, 0.665], ["Hf", 0.3138, 0.8476, 0.8884], ["O", 0.3348, 0.6755, 0.6646], ["O", 0.1697, 0.0458, 0.8507], ["N", 0.1533, 0.5059, 0.8443], ["Hf", 0.8512, 0.9895, 0.6948], ["O", 0.2978, 0.891, 0.7892], ["N", 0.3748, 0.0445, 0.7256], ["Hf", 0.9523, 0.3217, 0.6978], ["O", 0.8304, 0.5167, 0.9061], ["O", 0.8208, 0.6515, 0.961], ["Hf", 0.2837, 0.5615, 0.7521], ["N", 0.5133, 0.8921, 0.8348], ["O", 0.1518, 0.6064, 0.7801], ["Hf", 0.1975, 0.3814, 0.8736], ["O", 0.1781, 0.8346, 0.6669], ["N", 0.2732, 0.3953, 0.7777], ["O", 0.1638, 0.3554, 0.9633], ["N", 0.1984, 0.093, 0.7842], ["O", 0.1558, 0.6818, 0.9114], ["N", 0.8375, 0.1548, 0.6682], ["Hf", 0.5723, 0.1513, 0.6986], ["N", 0.7671, 0.2512, 0.8495], ["O", 0.6175, 0.0139, 0.7242], ["N", 0.5102, 0.5192, 0.9592]]}, "structure_after_r2scan": {"lattice_angstrom": [[9.228, 5.328, 0.0], [-9.228, 5.328, 0.0], [0.0, 0.0, 43.604]], "sites_fractional": [["Si", 0.0027, 0.5004, 0.629], ["Si", 0.1689, 0.8318, 0.6285], ["Si", 0.0034, 0.996, 0.6305], ["Si", 0.1675, 0.3317, 0.6292], ["Si", 0.3337, 0.6661, 0.6268], ["Si", 0.3327, 0.1632, 0.6283], ["Si", 0.5025, 0.5042, 0.6275], ["Si", 0.6695, 0.835, 0.6265], ["Si", 0.5012, 0.999, 0.6276], ["Si", 0.6666, 0.3288, 0.6274], ["Si", 0.8317, 0.6592, 0.6307], ["Si", 0.8329, 0.1608, 0.6299], ["C", 0.1672, 0.6658, 0.6138], ["C", 0.3336, 0.9987, 0.6139], ["C", 0.1672, 0.1651, 0.6147], ["C", 0.3333, 0.4987, 0.6138], ["C", 0.5008, 0.8324, 0.6133], ["C", 0.4999, 0.3334, 0.6148], ["C", 0.67, 0.667, 0.6142], ["C", 0.8376, 0.9987, 0.614], ["C", 0.6682, 0.1642, 0.6136], ["C", 0.8344, 0.4967, 0.6146], ["C", 0.9995, 0.828, 0.6155], ["C", 0.0007, 0.3321, 0.6154], ["Si", 0.1663, 0.6664, 0.5706], ["Si", 0.333, 0.9998, 0.5707], ["Si", 0.1663, 0.1661, 0.5712], ["Si", 0.333, 0.4994, 0.5706], ["Si", 0.5001, 0.8333, 0.5703], ["Si", 0.4995, 0.3333, 0.5709], ["Si", 0.6678, 0.6668, 0.5708], ["Si", 0.8346, 0.0, 0.5709], ["Si", 0.6674, 0.1662, 0.5707], ["Si", 0.8339, 0.4996, 0.5711], ["Si", 0.9993, 0.832, 0.5716], ["Si", 0.9998, 0.3329, 0.5714], ["C", 0.1667, 0.5, 0.5564], ["C", 0.3333, 0.8333, 0.5564], ["C", 0.1667, 1.0, 0.5564], ["C", 0.3333, 0.3333, 0.5564], ["C", 0.5, 0.6667, 0.5564], ["C", 0.5, 0.1667, 0.5564], ["C", 0.6667, 0.5, 0.5564], ["C", 0.8333, 0.8333, 0.5564], ["C", 0.6667, 1.0, 0.5564], ["C", 0.8333, 0.3333, 0.5564], ["C", 0.0, 0.6667, 0.5564], ["C", 0.0, 0.1667, 0.5564], ["Si", 0.1667, 0.5, 0.513], ["Si", 0.3333, 0.8333, 0.513], ["Si", 0.1667, 1.0, 0.513], ["Si", 0.3333, 0.3333, 0.513], ["Si", 0.5, 0.6667, 0.513], ["Si", 0.5, 0.1667, 0.513], ["Si", 0.6667, 0.5, 0.513], ["Si", 0.8333, 0.8333, 0.513], ["Si", 0.6667, 1.0, 0.513], ["Si", 0.8333, 0.3333, 0.513], ["Si", 0.0, 0.6667, 0.513], ["Si", 0.0, 0.1667, 0.513], ["C", 0.1667, 0.6667, 0.4985], ["C", 0.3333, 0.0, 0.4985], ["C", 0.1667, 0.1667, 0.4985], ["C", 0.3333, 0.5, 0.4985], ["C", 0.5, 0.8333, 0.4985], ["C", 0.5, 0.3333, 0.4985], ["C", 0.6667, 0.6667, 0.4985], ["C", 0.8333, 0.0, 0.4985], ["C", 0.6667, 0.1667, 0.4985], ["C", 0.8333, 0.5, 0.4985], ["C", 0.0, 0.8333, 0.4985], ["C", 0.0, 0.3333, 0.4985], ["Si", 0.1667, 0.6667, 0.4552], ["Si", 0.3333, 0.0, 0.4552], ["Si", 0.1667, 0.1667, 0.4552], ["Si", 0.3333, 0.5, 0.4552], ["Si", 0.5, 0.8333, 0.4552], ["Si", 0.5, 0.3333, 0.4552], ["Si", 0.6667, 0.6667, 0.4552], ["Si", 0.8333, 0.0, 0.4552], ["Si", 0.6667, 0.1667, 0.4552], ["Si", 0.8333, 0.5, 0.4552], ["Si", 0.0, 0.8333, 0.4552], ["Si", 0.0, 0.3333, 0.4552], ["C", 1.0, 0.5, 0.4409], ["C", 0.1667, 0.8333, 0.4409], ["C", 0.0, 0.0, 0.4409], ["C", 0.1667, 0.3333, 0.4409], ["C", 0.3333, 0.6667, 0.4409], ["C", 0.3333, 0.1667, 0.4409], ["C", 0.5, 0.5, 0.4409], ["C", 0.6667, 0.8333, 0.4409], ["C", 0.5, 1.0, 0.4409], ["C", 0.6667, 0.3333, 0.4409], ["C", 0.8333, 0.6667, 0.4409], ["C", 0.8333, 0.1667, 0.4409], ["Si", 1.0, 0.5, 0.3975], ["Si", 0.1667, 0.8333, 0.3975], ["Si", 0.0, 0.0, 0.3975], ["Si", 0.1667, 0.3333, 0.3975], ["Si", 0.3333, 0.6667, 0.3975], ["Si", 0.3333, 0.1667, 0.3975], ["Si", 0.5, 0.5, 0.3975], ["Si", 0.6667, 0.8333, 0.3975], ["Si", 0.5, 1.0, 0.3975], ["Si", 0.6667, 0.3333, 0.3975], ["Si", 0.8333, 0.6667, 0.3975], ["Si", 0.8333, 0.1667, 0.3975], ["C", 0.1667, 0.6667, 0.383], ["C", 0.3333, 0.0, 0.383], ["C", 0.1667, 0.1667, 0.383], ["C", 0.3333, 0.5, 0.383], ["C", 0.5, 0.8333, 0.383], ["C", 0.5, 0.3333, 0.383], ["C", 0.6667, 0.6667, 0.383], ["C", 0.8333, 0.0, 0.383], ["C", 0.6667, 0.1667, 0.383], ["C", 0.8333, 0.5, 0.383], ["C", 0.0, 0.8333, 0.383], ["C", 0.0, 0.3333, 0.383], ["H", 0.1667, 0.6667, 0.3585], ["H", 0.3333, 0.0, 0.3585], ["H", 0.1667, 0.1667, 0.3585], ["H", 0.3333, 0.5, 0.3585], ["H", 0.5, 0.8333, 0.3585], ["H", 0.5, 0.3333, 0.3585], ["H", 0.6667, 0.6667, 0.3585], ["H", 0.8333, 0.0, 0.3585], ["H", 0.6667, 0.1667, 0.3585], ["H", 0.8333, 0.5, 0.3585], ["H", 0.0, 0.8333, 0.3585], ["H", 0.0, 0.3333, 0.3585], ["Si", 0.9983, 0.5039, 0.0], ["Si", 0.1617, 0.8358, 0.9991], ["Si", 0.9986, 0.0037, 0.0], ["Si", 0.1659, 0.3364, 0.0007], ["Si", 0.3354, 0.669, 0.0004], ["Si", 0.334, 0.1677, 0.0004], ["Si", 0.4983, 0.5016, 0.9988], ["Si", 0.6648, 0.8345, 0.9992], ["Si", 0.4983, 0.9985, 0.0015], ["Si", 0.663, 0.3333, 0.9998], ["Si", 0.8279, 0.665, 0.9997], ["Si", 0.8325, 0.1685, 0.0012], ["C", 0.1668, 0.6703, 0.0134], ["C", 0.3302, 0.9992, 0.0143], ["C", 0.1673, 0.1691, 0.0142], ["C", 0.3332, 0.5018, 0.0146], ["C", 0.4996, 0.8337, 0.0149], ["C", 0.4984, 0.3348, 0.0142], ["C", 0.6651, 0.6679, 0.014], ["C", 0.8316, 0.0011, 0.0141], ["C", 0.6652, 0.1681, 0.0145], ["C", 0.8307, 0.4999, 0.0139], ["C", 0.9952, 0.8333, 0.0138], ["C", 0.9986, 0.3366, 0.0145], ["Si", 0.167, 0.6676, 0.0573], ["Si", 0.3322, 0.9993, 0.0577], ["Si", 0.1672, 0.1673, 0.0576], ["Si", 0.3338, 0.5003, 0.0577], ["Si", 0.4999, 0.8329, 0.0579], ["Si", 0.4995, 0.3337, 0.0575], ["Si", 0.6664, 0.6668, 0.0573], ["Si", 0.8328, 0.9996, 0.0575], ["Si", 0.6665, 0.1672, 0.0578], ["Si", 0.8326, 0.4996, 0.0575], ["Si", 0.9987, 0.833, 0.0574], ["Si", 0.9997, 0.3342, 0.0578], ["C", 0.1667, 0.5, 0.0721], ["C", 0.3333, 0.8333, 0.0721], ["C", 0.1667, 1.0, 0.0721], ["C", 0.3333, 0.3333, 0.0721], ["C", 0.5, 0.6667, 0.0721], ["C", 0.5, 0.1667, 0.0721], ["C", 0.6667, 0.5, 0.0721], ["C", 0.8333, 0.8333, 0.0721], ["C", 0.6667, 1.0, 0.0721], ["C", 0.8333, 0.3333, 0.0721], ["C", 0.0, 0.6667, 0.0721], ["C", 0.0, 0.1667, 0.0721], ["Si", 0.1667, 0.5, 0.1155], ["Si", 0.3333, 0.8333, 0.1155], ["Si", 0.1667, 1.0, 0.1155], ["Si", 0.3333, 0.3333, 0.1155], ["Si", 0.5, 0.6667, 0.1155], ["Si", 0.5, 0.1667, 0.1155], ["Si", 0.6667, 0.5, 0.1155], ["Si", 0.8333, 0.8333, 0.1155], ["Si", 0.6667, 1.0, 0.1155], ["Si", 0.8333, 0.3333, 0.1155], ["Si", 0.0, 0.6667, 0.1155], ["Si", 0.0, 0.1667, 0.1155], ["C", 0.1667, 0.6667, 0.13], ["C", 0.3333, 0.0, 0.13], ["C", 0.1667, 0.1667, 0.13], ["C", 0.3333, 0.5, 0.13], ["C", 0.5, 0.8333, 0.13], ["C", 0.5, 0.3333, 0.13], ["C", 0.6667, 0.6667, 0.13], ["C", 0.8333, 0.0, 0.13], ["C", 0.6667, 0.1667, 0.13], ["C", 0.8333, 0.5, 0.13], ["C", 0.0, 0.8333, 0.13], ["C", 0.0, 0.3333, 0.13], ["Si", 0.1667, 0.6667, 0.1732], ["Si", 0.3333, 0.0, 0.1732], ["Si", 0.1667, 0.1667, 0.1732], ["Si", 0.3333, 0.5, 0.1732], ["Si", 0.5, 0.8333, 0.1732], ["Si", 0.5, 0.3333, 0.1732], ["Si", 0.6667, 0.6667, 0.1732], ["Si", 0.8333, 0.0, 0.1732], ["Si", 0.6667, 0.1667, 0.1732], ["Si", 0.8333, 0.5, 0.1732], ["Si", 0.0, 0.8333, 0.1732], ["Si", 0.0, 0.3333, 0.1732], ["C", 1.0, 0.5, 0.1875], ["C", 0.1667, 0.8333, 0.1875], ["C", 0.0, 0.0, 0.1875], ["C", 0.1667, 0.3333, 0.1875], ["C", 0.3333, 0.6667, 0.1875], ["C", 0.3333, 0.1667, 0.1875], ["C", 0.5, 0.5, 0.1875], ["C", 0.6667, 0.8333, 0.1875], ["C", 0.5, 1.0, 0.1875], ["C", 0.6667, 0.3333, 0.1875], ["C", 0.8333, 0.6667, 0.1875], ["C", 0.8333, 0.1667, 0.1875], ["Si", 1.0, 0.5, 0.231], ["Si", 0.1667, 0.8333, 0.231], ["Si", 0.0, 0.0, 0.231], ["Si", 0.1667, 0.3333, 0.231], ["Si", 0.3333, 0.6667, 0.231], ["Si", 0.3333, 0.1667, 0.231], ["Si", 0.5, 0.5, 0.231], ["Si", 0.6667, 0.8333, 0.231], ["Si", 0.5, 1.0, 0.231], ["Si", 0.6667, 0.3333, 0.231], ["Si", 0.8333, 0.6667, 0.231], ["Si", 0.8333, 0.1667, 0.231], ["C", 0.1667, 0.6667, 0.2454], ["C", 0.3333, 0.0, 0.2454], ["C", 0.1667, 0.1667, 0.2454], ["C", 0.3333, 0.5, 0.2454], ["C", 0.5, 0.8333, 0.2454], ["C", 0.5, 0.3333, 0.2454], ["C", 0.6667, 0.6667, 0.2454], ["C", 0.8333, 0.0, 0.2454], ["C", 0.6667, 0.1667, 0.2454], ["C", 0.8333, 0.5, 0.2454], ["C", 0.0, 0.8333, 0.2454], ["C", 0.0, 0.3333, 0.2454], ["H", 0.1667, 0.6667, 0.27], ["H", 0.3333, 0.0, 0.27], ["H", 0.1667, 0.1667, 0.27], ["H", 0.3333, 0.5, 0.27], ["H", 0.5, 0.8333, 0.27], ["H", 0.5, 0.3333, 0.27], ["H", 0.6667, 0.6667, 0.27], ["H", 0.8333, 0.0, 0.27], ["H", 0.6667, 0.1667, 0.27], ["H", 0.8333, 0.5, 0.27], ["H", 0.0, 0.8333, 0.27], ["H", 0.0, 0.3333, 0.27], ["N", 0.6841, 0.4495, 0.8474], ["O", 0.54, 0.3186, 0.9044], ["Hf", 0.1557, 0.9697, 0.7017], ["O", 0.0084, 0.8617, 0.9071], ["Ti", 0.9715, 0.587, 0.7674], ["O", 0.6945, 0.6581, 0.7959], ["O", 0.6486, 0.3297, 0.9617], ["O", 0.3978, 0.5116, 0.7191], ["N", 0.7694, 0.9286, 0.7743], ["N", 0.4858, 0.1353, 0.845], ["O", 0.8409, 0.0303, 0.9004], ["Hf", 0.8208, 0.7789, 0.7551], ["O", 0.2441, 0.8148, 0.8437], ["N", 0.3324, 0.0225, 0.9073], ["Hf", 0.1671, 0.5031, 0.9373], ["Ti", 0.6374, 0.5014, 0.934], ["O", 0.8148, 0.6293, 0.6678], ["Ti", 0.4545, 0.9922, 0.8174], ["O", 0.5005, 0.5201, 0.6658], ["Hf", 0.4349, 0.9124, 0.7505], ["O", 0.8231, 0.5902, 0.7397], ["N", 0.9556, 0.2336, 0.7868], ["Hf", 0.383, 0.1956, 0.7552], ["N", 0.9408, 0.1563, 0.7265], ["O", 0.9818, 0.9251, 0.7291], ["O", 0.3297, 0.16, 0.6667], ["Hf", 0.3399, 0.3301, 0.6922], ["O", 0.4383, 0.7335, 0.7753], ["N", 0.2288, 0.189, 0.7252], ["Hf", 0.5191, 0.7035, 0.9294], ["O", 0.178, 0.3364, 0.6673], ["Hf", 0.9664, 0.3243, 0.827], ["Hf", 0.1605, 0.0321, 0.9337], ["Hf", 0.6375, 0.8097, 0.8096], ["O", 0.0227, 0.341, 0.9085], ["O", 0.9503, 0.8103, 0.843], ["O", 0.1404, 0.8401, 0.9611], ["Hf", 0.0927, 0.1762, 0.7636], ["O", 0.3212, 0.5283, 0.9072], ["Hf", 0.3592, 0.1838, 0.8716], ["O", 0.5014, 0.0024, 0.6647], ["Hf", 0.981, 0.6809, 0.93], ["O", 0.0213, 0.1949, 0.8527], ["N", 0.5056, 0.8581, 0.8998], ["Hf", 0.6673, 0.0065, 0.8701], ["O", 0.3401, 0.664, 0.9622], ["O", 0.7733, 0.9159, 0.8468], ["O", 0.8363, 0.1737, 0.9636], ["Hf", 0.736, 0.4735, 0.7018], ["O", 0.0078, 0.5234, 0.9618], ["O", 0.34, 0.1568, 0.9621], ["O", 0.1699, 0.1681, 0.9001], ["Ti", 0.7155, 0.3572, 0.879], ["Hf", 0.2903, 0.6699, 0.8187], ["Hf", 0.8273, 0.6252, 0.8218], ["O", 0.0119, 0.0181, 0.9629], ["O", 0.5127, 0.3417, 0.7901], ["Hf", 0.5131, 0.1441, 0.9353], ["N", 0.3441, 0.343, 0.8488], ["N", 0.7825, 0.317, 0.718], ["O", 0.5278, 0.336, 0.7151], ["Ti", 0.8622, 0.1819, 0.9233], ["O", 0.1207, 0.5041, 0.7205], ["O", 0.6924, 0.7658, 0.7183], ["Hf", 0.5069, 0.6923, 0.6933], ["N", 0.0109, 0.9867, 0.6698], ["Ti", 0.4056, 0.4235, 0.8104], ["O", 0.3659, 0.7422, 0.7187], ["Hf", 0.1421, 0.9113, 0.8121], ["O", 0.018, 0.5121, 0.6675], ["N", 0.9805, 0.7473, 0.785], ["N", 0.8608, 0.461, 0.7991], ["Ti", 0.179, 0.6741, 0.6943], ["Hf", 0.9772, 0.9882, 0.8692], ["O", 0.6924, 0.1727, 0.9085], ["O", 0.121, 0.7613, 0.7208], ["O", 0.6467, 0.641, 0.9091], ["Hf", 0.6552, 0.2951, 0.813], ["O", 0.6535, 0.8298, 0.9621], ["Hf", 0.7814, 0.121, 0.7601], ["O", 0.4503, 0.61, 0.8226], ["O", 0.6667, 0.8385, 0.6644], ["O", 0.4993, 0.0006, 0.9643], ["N", 0.5809, 0.101, 0.7831], ["O", 0.6582, 0.3187, 0.665], ["Hf", 0.3132, 0.8388, 0.8889], ["O", 0.3345, 0.6698, 0.6647], ["O", 0.173, 0.038, 0.8501], ["N", 0.157, 0.4959, 0.8444], ["Hf", 0.8489, 0.9797, 0.6951], ["O", 0.3005, 0.8793, 0.7894], ["N", 0.3799, 0.0387, 0.7254], ["Hf", 0.9534, 0.3146, 0.6981], ["O", 0.8313, 0.5083, 0.9066], ["O", 0.8204, 0.646, 0.9612], ["Hf", 0.2837, 0.5514, 0.752], ["N", 0.5181, 0.8801, 0.8346], ["O", 0.1509, 0.5915, 0.7808], ["Hf", 0.1997, 0.3711, 0.8741], ["O", 0.1787, 0.8299, 0.6666], ["N", 0.2728, 0.383, 0.7774], ["O", 0.163, 0.3501, 0.9636], ["N", 0.2013, 0.0795, 0.7835], ["O", 0.1553, 0.6741, 0.9118], ["N", 0.8325, 0.1471, 0.6688], ["Hf", 0.578, 0.1443, 0.6982], ["N", 0.7704, 0.2413, 0.8501], ["O", 0.6191, 0.0042, 0.7243], ["N", 0.51, 0.5118, 0.9594]]}, "definitions": "The barrier for holes is the channel's valence edge less the insulator's, and that for electrons is the insulator's conduction edge less the channel's. By our own rule, the glass's valence edge passes over one filled level for every 20 anions, which in oxides usually puts it 0.2 to 0.7 eV under the highest, and with nitrogen can put it further. Its conduction edge passes over up to as many empty levels that are spread over fewer than ten atoms.", "run_times": ["r²SCAN and HSE06 on the channel's crystal (8 atoms): 8 s on 16 vCPUs (Intel Xeon).", "melt, quench and vibrations of the glass with PET-MAD, 6 runs (104 atoms): 1,511 to 1,883 s each on 4 vCPUs (AMD EPYC).", "r²SCAN relaxation of the glass in the DFT code, 6 runs (104 atoms): 272 to 624 s each on 16 vCPUs (AMD EPYC, Intel Xeon).", "levels of the glass in the DFT code, once with HSE06 and twice with dielectric-dependent PBE0, 6 runs (104 atoms): 432 to 703 s each on 16 vCPUs (AMD EPYC, Intel Xeon).", "melt and quench of the insulator on the channel with PET-MAD, 10 runs (277 atoms): 632 to 1,526 s each on 16 vCPUs (AMD EPYC, Intel Xeon).", "r²SCAN relaxation of the stack in the DFT code, 10 runs (373 atoms): 254 to 580 s each on 16 vCPUs (AMD EPYC, Intel Xeon)."]}